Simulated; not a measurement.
{"formula": "MoPt2GeSi2", "space_group": "Pmc2_1", "property": "relaxed structure and formation energy", "method": {"name": "r²SCAN", "program": "our DFT code", "known_error": "On alloys and other crystals with few anions or none in our tests, it missed measured formation enthalpies by 0.05 eV per atom and volumes by 1.5% on average. Its competing phases and elements may have used any of our builds. Put on one zero, their energies agreed within 0.13 meV per atom in nine of ten, but about one magnetic run in fifty ended in another state."}, "notes": ["A learned potential took the relaxation's first steps, and DFT finished it. No distortion of lower symmetry was looked for, except any that an order of spins or orbitals brings, so the crystal may be unstable against one.", "The values with spin–orbit coupling rest on a further run, with no atom moved. All the others leave it out. In our tests on six compounds, our DFT code and VASP differed by 0.01 eV per atom on average in the coupling's effect on the formation energy.", "The hull is built from a list of measured and predicted phases of these elements, in the same method. Most of those were relaxed by a learned potential and then loosely by DFT, which in a few left the potential's cell as it was.", "In our tests the cohesive energies of 22 transition metals missed by 0.4 eV per atom on average, and a compound carries its elements' errors in proportion.", "The states at the Fermi level are averaged over about 0.1 eV.", "A label such as Pt1 counts that element's sites, in the structure's order.", "The formation energy is relative to bcc Mo, fcc Pt, diamond Ge and diamond Si.", "Our list of phases has no other structure of this formula, so none was compared."], "values": {"formation_energy_eV_per_atom": -0.548, "energy_above_hull_meV_per_atom": 10, "cohesive_energy_eV_per_atom": 5.58, "band_gap_eV": 0.0, "states_at_fermi_level_per_eV_per_atom": 0.19, "unenhanced_sommerfeld_coefficient_mJ_per_K2_per_mol_of_atoms": 0.45, "density_g_per_cm3": 11.26, "volume_Å3_per_atom": 15.11, "magnetic_order": "none", "formation_energy_with_spin_orbit_eV_per_atom": -0.529, "band_gap_with_spin_orbit_eV": 0.0, "states_at_fermi_level_with_spin_orbit_per_eV_per_atom": 0.19, "dimensions_of_bonding": 3, "is_polar": true, "nearest_neighbours_Å": {"Pt–Si": 2.42, "Pt–Ge": 2.46, "Mo–Si": 2.54}, "neighbours": {"Mo": "6 Si (2 at 2.54, 2 at 2.56 and 2 at 2.60 Å), 1 Ge at 2.66 Å and 3 Pt (1 at 2.90, 1 at 2.91 and 1 at 2.95 Å)", "Pt1": "4 Si (2 at 2.42 and 2 at 2.52 Å), 1 Ge at 2.46 Å, 3 Mo (1 at 2.90, 1 at 2.91 and 1 at 2.95 Å) and 2 Pt at 2.95 Å", "Pt2": "2 Si at 2.44 and 2.64 Å, 4 Ge (2 at 2.49 and 2 at 2.70 Å) and 4 Pt (2 at 2.86 and 2 at 2.95 Å)", "Ge": "5 Pt (1 at 2.46, 2 at 2.49 and 2 at 2.70 Å), 1 Mo at 2.66 Å and 2 Si at 2.77 Å", "Si1": "2 Pt at 2.42 Å and 4 Mo (2 at 2.54 and 2 at 2.56 Å)", "Si2": "4 Pt (1 at 2.44, 2 at 2.52 and 1 at 2.64 Å), 2 Mo at 2.60 Å and 2 Ge at 2.77 Å"}, "shortest_distances_of_other_pairs_Å": {"Si–Si": 3.0, "Mo–Mo": 3.38, "Ge–Ge": 3.52}, "lowest_mixture_of_other_formulas": [{"formula": "MoPt2Si3", "space_group": "Pmc2_1", "share_of_atoms": 0.524, "formation_energy_eV_per_atom": -0.646, "structure_is_from": "the Materials Project"}, {"formula": "Pt2Ge3", "space_group": "Pnma", "share_of_atoms": 0.278, "formation_energy_eV_per_atom": -0.408, "structure_is_from": "the Materials Project"}, {"formula": "Mo5Si3", "space_group": "I4/mcm", "share_of_atoms": 0.127, "formation_energy_eV_per_atom": -0.399, "structure_is_from": "the Materials Project"}, {"formula": "Pt2Si", "space_group": "I4/mmm", "share_of_atoms": 0.071, "formation_energy_eV_per_atom": -0.769, "structure_is_from": "the Materials Project"}], "energy_above_that_mixture_meV_per_atom": 10}, "structure": {"cell": {"a": 3.522, "b": 9.297, "c": 5.538}, "sites": [["Mo", "2a", 0, 0.1046, 0], ["Pt", "2a", 0, 0.2076, 0.4959], ["Pt", "2b", 0.5, 0.4626, 0.5014], ["Ge", "2a", 0, 0.3744, 0.8412], ["Si", "2b", 0.5, 0.0627, 0.6723], ["Si", "2b", 0.5, 0.2762, 0.1907]], "relaxed_in": "r²SCAN", "before_relaxation": {"source": "a calculated one from the Open Quantum Materials Database", "space_group": "Pmc2_1", "cell": {"a": 3.546, "b": 9.351, "c": 5.57}, "sites": [["Mo", "2a", 0, 0.1044, 0], ["Pt", "2a", 0, 0.2064, 0.4946], ["Pt", "2b", 0.5, 0.4611, 0.5009], ["Ge", "2a", 0, 0.3746, 0.8408], ["Si", "2b", 0.5, 0.0623, 0.6735], ["Si", "2b", 0.5, 0.2752, 0.1903]]}}, "notes_on_the_results": {"notes": ["No lower state came from starting with parallel spins."]}, "run_times": {"relaxation_and_ground_state": ["The learned potential PET-MAD, first guess at the structure, which DFT may not use (12 atoms): 9 s on 4 vCPUs (Intel Xeon).", "Our DFT code, r²SCAN single point, 4 runs (12 atoms): from 22 s (180 k-points, light settings) to 47 s (180 k-points, spin-polarised, light settings) on 4 vCPUs (Intel Xeon), summing to 2.3 min.", "Our DFT code, r²SCAN single point (12 atoms, 504 k-points): 21 s on 16 vCPUs (Intel Xeon).", "Our DFT code, r²SCAN relaxation (12 atoms, 210 k-points, 6 steps): 17 s on 16 vCPUs (Intel Xeon).", "Our DFT code, r²SCAN single point with band energies (12 atoms, 240 k-points, bands at 224 k-points): 25 s on 16 vCPUs (Intel Xeon).", "Our DFT code, r²SCAN single point with density of states (12 atoms, 96 k-points, 768-point k-mesh for the density of states): 11 s on 16 vCPUs (AMD EPYC).", "Our DFT code, r²SCAN+SOC single point with density of states (12 atoms, 96 k-points, 768-point k-mesh for the density of states): 28 s on 16 vCPUs (AMD EPYC).", "Together these used 37 vCPU-minutes."]}}